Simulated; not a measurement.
{"formula": "Sb4O5Br2", "space_group": "P2_1/c", "property": "relaxed structure and formation energy", "method": {"name": "r²SCAN", "program": "our DFT code", "known_error": "On layered and molecular crystals in our tests, it missed measured formation enthalpies by 0.09 eV per atom on average, and without dispersion forces made volumes 4% too large. Its competing phases and elements may have used any of our builds. Put on one zero, their energies agreed within 0.13 meV per atom in nine of ten, but about one magnetic run in fifty ended in another state."}, "notes": ["A learned potential took the relaxation's first steps, and DFT finished it. No distortion of lower symmetry was looked for, except any that an order of spins or orbitals brings, so the crystal may be unstable against one.", "The values with spin–orbit coupling rest on a further run, with no atom moved. All the others leave it out. In our tests on six compounds, our DFT code and VASP differed by 0.01 eV per atom on average in the coupling's effect on the formation energy.", "The hull is built from a list of measured and predicted phases of these elements, in the same method. Most of those were relaxed by a learned potential and then loosely by DFT, which in a few left the potential's cell as it was.", "A label such as Sb1 counts that element's sites, in the structure's order.", "The formation energy is relative to rhombohedral Sb, O₂ molecules and solid Br₂.", "Our list of phases has no other structure of this formula, so none was compared.", "The gap in r²SCAN is typically 20 to 30% too narrow, by our tests.", "With spin–orbit coupling a gap in r²SCAN is usually too narrow, so it needn't be nearer the real one than the gap without."], "structure": {"cell": {"a": 6.728, "b": 5.199, "c": 13.48, "beta": 98.48}, "sites": [["Sb", "4e", 0.171, 0.2236, 0.5551], ["Sb", "4e", 0.1942, 0.6103, 0.7993], ["O", "2a", 0, 0, 0], ["O", "4e", 0.0677, 0.0064, 0.4187], ["O", "4e", 0.067, 0.1643, 0.2093], ["Br", "4e", 0.484, 0.2089, 0.8824]], "relaxed_in": "r²SCAN", "before_relaxation": {"source": "a measured one from the Crystallography Open Database", "space_group": "P2_1/c", "cell": {"a": 6.607, "b": 5.143, "c": 13.47, "beta": 97.93}, "sites": [["Sb", "4e", 0.175, 0.2243, 0.5521], ["Sb", "4e", 0.194, 0.621, 0.7988], ["O", "2a", 0, 0, 0], ["O", "4e", 0.0675, 0.0033, 0.4179], ["O", "4e", 0.0698, 0.1578, 0.2102], ["Br", "4e", 0.4902, 0.2068, 0.8823]]}}, "values": {"formation_energy_eV_per_atom": -1.271, "energy_above_hull_meV_per_atom": 0, "cohesive_energy_eV_per_atom": 3.73, "band_gap_eV": 2.71, "gap_is_direct": false, "least_direct_gap_eV": 3.16, "density_g_per_cm3": 5.18, "volume_Å3_per_atom": 21.2, "magnetic_order": "none", "formation_energy_with_spin_orbit_eV_per_atom": -1.257, "band_gap_with_spin_orbit_eV": 2.58, "least_direct_gap_with_spin_orbit_eV": 3.03, "dimensions_of_bonding": 2, "is_polar": false, "nearest_neighbours_Å": {"Sb–O": 1.92, "Sb–Br": 2.96}, "neighbours": {"Sb1": "4 O at 1.92 to 2.36 Å, 2 Br at 3.38 and 3.45 Å and 2 Sb at 3.41 and 3.45 Å [1 more Br at 3.56 Å]", "Sb2": "3 O (1 at 1.98, 1 at 2.02 and 1 at 2.10 Å), 2 Br at 2.96 and 3.54 Å and 1 Sb at 3.41 Å [1 more Br at 3.75 Å]", "O1": "2 Sb at 1.92 Å (180° apart)", "O2": "3 Sb (1 at 2.02, 1 at 2.07 and 1 at 2.18 Å)", "O3": "3 Sb (1 at 1.98, 1 at 2.10 and 1 at 2.36 Å, the nearest two 136° apart)", "Br": "5 Sb (1 at 2.96 and 4 at 3.38 to 3.56 Å)"}, "lowest_mixture_of_other_formulas": [{"formula": "Sb3O4Br", "space_group": "P2_1/c", "share_of_atoms": 0.727, "formation_energy_eV_per_atom": -1.316, "structure_is_by_analogy": true}, {"formula": "SbOBr", "space_group": "P2_1/c", "share_of_atoms": 0.273, "formation_energy_eV_per_atom": -1.12, "structure_is_from": "the Materials Project"}], "energy_above_that_mixture_meV_per_atom": -9}, "measured": ["Measured at 293 K: a = 6.607 Å, b = 5.143 Å, c = 13.470 Å and β = 97.93° (Paul et al., RSC Advances, 2022; COD 7244610). The relaxed volume is 2.9% larger. In the measured cell, the relaxed fractional coordinates put every atom within 0.06 Å of its measured place.", "Measured: band gap 3.4 eV (powder, UV-vis absorption edge).", "Measured: volume 20.61 Å³/atom (293 K, diffraction)."], "notes_on_the_results": {"notes": ["Through its 4 O and 2 Br, Sb1 shares edges with 5 Sb, and corners with 3 Sb (Sb–O/Br–Sb 172 to 180°). Through its 3 O and 2 Br, Sb2 shares edges with 3 Sb, and corners with 6 Sb (Sb–O/Br–Sb 106 to 178°).", "The strongest bonds, judged by their lengths, form layers, and the shortest contact between those is Sb–Br at 3.45 Å.", "The relaxed crystal is itself among the listed phases, one from the Materials Project, and the Materials Project or the COD lists a sample in its space group.", "No moments survive from a start with parallel spins.", "The band gap is indirect, from Γ to the zone-boundary point k = (0.5, 0, 0). The least direct gap lies at Γ. Here k is in the reciprocal axes of the conventional cell."]}, "run_times": {"relaxation_and_ground_state": ["Our DFT code, r²SCAN single point, 2 runs (22 atoms): 10 s (12 k-points) and 34 s (24 k-points, spin-polarised) on 4 vCPUs (AMD EPYC).", "Our DFT code, r²SCAN relaxation, 2 runs (22 atoms): 13 s (105 k-points, 2 steps) and 15 s (24 k-points, 8 steps) on 16 vCPUs (AMD EPYC).", "Our DFT code, r²SCAN single point with band energies, 2 runs (22 atoms, 24 k-points): 11 s (bands at 36 k-points) and 20 s (bands at 76 k-points) on 16 vCPUs (AMD EPYC).", "Our DFT code, r²SCAN single point with band energies (22 atoms, 24 k-points, bands at 10 k-points): 16 s on 4 vCPUs (AMD EPYC).", "Our DFT code, r²SCAN+SOC single point with band energies, 2 runs (22 atoms, 12 k-points): 15 s (with a search for the band edges over many further k-points) and 21 s (bands at 12 k-points) on 16 vCPUs (AMD EPYC).", "Together these used 29 vCPU-minutes."]}}